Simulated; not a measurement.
{"formula": "BaSnSi3O9", "space_group": "P-6c2", "property": "surface energy and band edges", "of": {"face": "(1 0 -1 0)", "terminations": ["SnO2, with O at 0.53 Å beneath it as cut", "2 O, with Ba at 0.51 Å beneath it as cut"]}, "method": {"name": "r²SCAN on a slab", "program": "dft"}, "notes": ["The slab's two sides differ, so its energy and stress are their means, and any pair of numbers is in the order of the terminations.", "The slab is bare and stoichiometric. A learned potential (PET-OMat) chose its cut.", "The values leave out spin–orbit coupling.", "The remaining notes are on the crystal's structure and ground state.", "The gap in r²SCAN is typically 20 to 30% too narrow, by our tests."], "caution": "Some of these results are doubtful; see the notes after them.", "values": {"mean_surface_energy_J_per_m2": null, "ionisation_energy_eV": null, "electron_affinity_eV": null}, "structure": {"cell": {"a": 6.753, "c": 9.888}, "sites": [["Ba", "2a", 0, 0, 0], ["Sn", "2c", "1/3", "2/3", 0], ["Si", "6k", 0.4479, 0.0503, 0.25], ["O", "6k", 0.4173, 0.2774, 0.25], ["O", "12l", 0.0873, 0.41, 0.1144]], "relaxed_in": "r²SCAN", "starting_structure": "a measured one from the Crystallography Open Database", "slab": {"atoms": 84, "thickness_A": 17.5, "surface_cell": {"a": 6.75, "b": 9.89, "gamma": 90.0}}}, "ground_state": {"method": "r²SCAN", "program": "dft", "energy_above_hull_meV_per_atom": 0, "magnetic_order": "none"}, "notes_on_the_results": {"notes": ["As cut, the slab has an electric field inside, from a polar cut or from charge that passes between its sides, and it wasn't relaxed. Another termination of this face needn't have one. Such a field tilts a slab's levels, and makes its energy depend on its thickness. So its figures are unreliable, and none is given as a value.", "The cut breaks 6.0 Ba–O (2.77 Å) and 6.0 Sn–O (2.04 Å) bonds per nm², besides 6.0 Ba–O (3.50 Å) contacts, for the two new faces together."], "on_the_method": {"known_error": "None applies, since it gives no value."}}, "run_times": {"this_property": ["The learned potential PET-OMat, first guess at the structure, which DFT may not use (28 atoms): 10 s on 4 vCPUs (AMD EPYC).", "The learned potential PET-OMat, screening and relaxations of candidate slabs, 7 runs: from 2.2 min (at most 128 atoms, 1 face) to 8.0 min (at most 128 atoms, 9 faces) on 16 vCPUs, summing to 34 min.", "r²SCAN single point, 22 runs: from 17 s (56 atoms, 18 k-points) to 12 min (168 atoms, 25 k-points, cell with vacuum) on 16 vCPUs (AMD EPYC), summing to 72 min.", "r²SCAN single point, 5 runs (28 atoms): from 23 s (32 k-points) to 46 s (42 k-points) on 4 vCPUs, summing to 3.0 min.", "r²SCAN relaxation in a fixed cell, 4 runs (cell with vacuum): from 94 s (112 atoms, 4 k-points, 8 steps) to 4.0 min (168 atoms, 6 k-points, 8 steps) on 16 vCPUs (AMD EPYC), summing to 11 min.", "r²SCAN single point with band energies (168 atoms, 9 k-points, bands at 12 k-points, cell with vacuum): 5.2 min on 16 vCPUs (AMD EPYC).", "r²SCAN single point with band energies, 2 runs (28 atoms, bands at 1 k-point): 17 s (18 k-points) and 19 s (3×3×3 k-mesh) on 4 vCPUs (AMD EPYC).", "HSE06 single point with band energies (28 atoms, 18 k-points, bands at 1 k-point): 24 s on 16 vCPUs (Intel Xeon).", "HSE06 single point (112 atoms, 4 k-points, cell with vacuum): 88 min on 32 vCPUs (AMD EPYC).", "Together these used 80 vCPU-hours.", "These runs were for 9 cuts of its faces together."]}}